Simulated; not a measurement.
{"material": "amorphous Si₅₂Al₂₅Zr₂₃ oxide", "nominal_atomic_percent": {"Al": 8.7, "O": 65.22, "Si": 18.09, "Zr": 8.0}, "how_its_cells_were_made": "The learned potential PET-MAD-S 1.6 cooled 6 melts of about 100 atoms (starting temperature 3600 to 4300 K) at 80 to 95 K/ps, with its pressure corrected to DFT's, to 45% of their starting temperature, and then to 300 K in a few ps. VASP, in r²SCAN+rVV10 without spin, then relaxed each glass's atoms and volume at 0 K. Springs kept the hot anions from pairing. So fast a quench leaves more disorder than a real glass has, and the composition may really crystallise or unmix.", "cell": "Number 5 of 6. One cell's values scatter about the glass's.", "atoms_in_the_cell": {"Al": 10, "O": 67, "Si": 18, "Zr": 8}, "structure": {"method": "A learned potential's quench, last relaxed in r²SCAN+rVV10 by our DFT code.", "cubic_cell_side_angstrom": 11.169, "positions_angstrom": {"Al": [[10.43, 1.25, 8.14], [1.9, 7.16, 0.03], [4.82, 9.77, 9.1], [0.84, 9.79, 7.03], [6.27, 5.65, 2.38], [10.33, 2.8, 5.3], [3.19, 5.09, 2.19], [2.66, 0.65, 7.97], [2.57, 3.81, 8.02], [6.29, 0.7, 4.93]], "O": [[5.29, 9.32, 10.8], [5.88, 7.14, 3.38], [3.2, 2.28, 7.3], [8.64, 8.98, 7.6], [7.86, 7.34, 9.25], [5.08, 3.77, 6.3], [1.16, 1.46, 8.89], [9.3, 3.38, 3.93], [6.36, 10.61, 3.74], [2.57, 3.49, 9.74], [2.87, 8.59, 10.94], [7.3, 4.75, 3.54], [4.89, 4.85, 1.61], [9.42, 4.02, 6.34], [3.24, 2.91, 4.69], [3.85, 5.04, 8.22], [4.94, 6.52, 6.26], [6.45, 10.06, 8.49], [0.66, 2.57, 4.48], [10.52, 8.12, 9.3], [7.26, 6.37, 1.15], [0.76, 7.69, 1.18], [11.07, 5.52, 4.97], [3.69, 10.82, 1.17], [7.43, 9.13, 1.51], [2.05, 1.44, 0.26], [5.29, 6.59, 10.35], [8.68, 0.37, 1.0], [10.14, 1.34, 6.3], [8.62, 0.51, 8.31], [0.32, 3.28, 10.84], [10.82, 9.13, 5.85], [1.26, 4.2, 6.98], [6.03, 1.47, 8.34], [6.82, 8.55, 5.6], [0.31, 8.92, 3.42], [8.5, 9.44, 10.4], [4.34, 8.46, 1.96], [3.92, 8.57, 4.64], [9.05, 9.98, 4.35], [2.21, 10.73, 6.69], [8.27, 6.32, 6.47], [7.01, 2.22, 4.55], [2.16, 3.79, 2.55], [9.62, 5.06, 9.76], [3.68, 11.02, 9.06], [2.14, 6.48, 6.04], [1.43, 6.53, 9.64], [9.97, 9.35, 1.39], [7.27, 0.11, 6.32], [1.54, 8.37, 7.78], [6.46, 5.53, 7.9], [10.8, 10.68, 7.89], [11.05, 6.35, 7.45], [7.52, 3.43, 8.92], [1.15, 10.42, 1.44], [10.04, 2.81, 8.76], [3.31, 6.38, 3.32], [9.22, 7.51, 4.08], [4.69, 8.38, 7.96], [5.2, 3.35, 10.15], [4.81, 1.06, 5.7], [2.73, 5.71, 0.58], [6.91, 1.54, 10.77], [9.08, 2.9, 0.14], [2.27, 1.18, 2.88], [7.47, 2.51, 2.04]], "Si": [[6.4, 2.49, 9.55], [8.04, 1.83, 0.7], [2.29, 0.41, 1.48], [2.01, 2.62, 3.64], [4.28, 7.64, 3.37], [5.09, 5.15, 7.14], [7.74, 3.13, 3.5], [10.21, 8.78, 4.37], [1.51, 2.38, 10.27], [4.13, 2.47, 5.93], [7.05, 0.29, 7.96], [10.04, 3.56, 10.2], [0.56, 7.3, 8.58], [8.64, 9.95, 0.8], [0.82, 5.59, 6.3], [8.99, 8.54, 9.12], [3.98, 9.32, 0.64], [0.34, 9.08, 1.8]], "Zr": [[9.08, 5.52, 4.85], [6.7, 7.67, 7.28], [3.39, 7.93, 6.44], [4.23, 4.99, 10.54], [7.21, 8.93, 3.7], [8.57, 4.81, 8.04], [6.76, 7.69, 11.05], [9.26, 10.61, 6.42]]}}, "density": {"method": "The volume that VASP's r²SCAN+rVV10 gave after the learned potential's quench.", "known_error": "It was 4% from the measured density (root mean square) in 45 oxide glasses and dense films.", "g_per_cm3": 3.07}, "thermal_conductivity": {"method": "Calculated by the harmonic theory of Allen and Feldman, in r²SCAN+rVV10 without spin, by our plane-wave PAW DFT code. That relaxed the cell's atoms again at its volume, to 0.003 eV/Å, and found its force constants by perturbation theory, at 500 eV and Γ. They were interpolated to 4×4×4 wavevectors, with the long-ranged forces of the Born charges. A mode's diffusivity sums its couplings to the others by the heat flux, and we gave that sum's delta function a Gaussian's standard deviation of 1.4 meV, which is four spacings of the lower half of the modes. The modes have Bose–Einstein statistics, and the structure is frozen at every temperature. Anharmonicity, the long free paths of sound waves, any electrons' heat and a film's interfaces are left out.", "known_error": "It usually reads low, and it failed its check on films. For about 55 bulk oxide glasses at room temperature, it gave a median 0.8 of the measured value, and 0.65 to 1.1 for eight in ten. About a quarter of those were measured as diffusivities, which we multiplied by our own heat capacities. For 19 oxide and nitride films the median was 0.8 too, but that range was 0.5 to 1.6, and it predicted the changes between one laboratory's films no better than assuming none. In–Zn and In–Ga–Zn oxides read 0.45 to 0.75, and no oxide of Hf or Zr could be checked. Other temperatures are nearly unchecked, and the cold values can be much lower still, as Si₃N₄'s was at 100 K.", "at_300_k_w_per_m_k": 0.873, "along_x_y_and_z_at_300_k_w_per_m_k": [0.853, 0.891, 0.874], "by_temperature_w_per_m_k": {"100 K": 0.442, "150 K": 0.611, "200 K": 0.728, "250 K": 0.811, "300 K": 0.873, "400 K": 0.955, "500 K": 1.01, "600 K": 1.04}}, "dielectric_response": {"method": "Perturbation theory in r²SCAN+rVV10 by our DFT code, on a shifted 2×2×2 mesh, with the ions' part from the harmonic modes at Γ. One soft mode can dominate that part in a cell.", "known_error": "These weren't themselves checked against measurements. In 356 oxide cells both constants were a median 2% above those of a method in VASP, whose static constant erred by about 25% against measured oxides. That one was 1.6 to 1.8 times too high for five of nine films with much La or Zr, and only 0.4 to 0.6 of the four highest measured constants, those of Nb₂O₅, SrTa₂O₆, LaLuO₃ and a bismuth borate.", "electronic_dielectric_constant": 2.74, "static_dielectric_constant": 7.69, "mean_born_charges_e": {"Al": 2.73, "O": -1.83, "Si": 3.31, "Zr": 4.43}}, "run_times": ["r²SCAN+rVV10 relaxation, perturbation theory with a field and Allen–Feldman sums in our DFT code (103 atoms): 497 s on 16 vCPUs (AMD EPYC)."]}